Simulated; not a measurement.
{"step": "CHC* → C2* + H*", "face": "Ni(111)", "about": "Part of a network of reactions for the thermal atomic layer deposition of Ni on itself. The slab was cut from the crystal at rev-vdW-DF2's lattice (a = 3.497 Å), and is 6.1 Å thick, with its lowest 50% of atoms held. It's a magnet in rev-vdW-DF2, with up to 0.7 μB on an atom, and the learned potentials that proposed its structures take no spin. In rev-vdW-DF2's tests of this slab with Cl, CO and an adatom, a finer k-mesh than the energies' moved an energy of adsorption by up to 0.01 eV (0.8%), a wider cell (where the site was the same) by 0.007 eV (0.4%), and more held layers by 0.01 eV (0.6%), where the percentages are of those energies' mean size. r²SCAN+rVV10 makes the clean slab a stronger magnet than rev-vdW-DF2 does (0.81 μB an atom against 0.65), and can stand apart on it: counted from CH₄ and H₂, it puts a C atom 0.48 eV higher, against at most 0.13 on the pure metals without spin.", "method": "Plane-wave PAW DFT in our DFT code. rev-vdW-DF2 made the structures and vibrations, from starts that learned potentials proposed, and r²SCAN+rVV10, optB88-vdW and RPBE are single points on those structures. optB88-vdW is close kin to rev-vdW-DF2, so their agreement shows little, and RPBE has no dispersion, so it binds large fragments too weakly. A star marks what is adsorbed. Each fragment is alone in its cell on a clean face, where a film that grows is crowded and rough. Energies are electronic, with no zero-point energy unless they say so. The slab is Ni64, with its lowest 32 atoms held, in a cell of 0.85 nm² by 22.5 Å, with a dipole correction. Its k-mesh is 2×2 shifted for structures and 3×3 shifted for energies, which are extrapolated from a Gaussian smearing of 0.2 eV. Each energy had a search for lower electronic states. rev-vdW-DF2's also tested for a magnet, and the other methods have spin only where it found one. Wavenumbers are with the slab held still, so by the reduced mass the stretch of a bond to one of its atoms is too low, by up to about half where that atom is much the lighter. Reactants and products are each at their lowest found, and apart, from runs that aren't among those timed here. Atoms count as bonded within 1.22 times the sum of their covalent radii plus 0.1 Å, and hollows of different stacking aren't told apart.", "search": "The learned potential PET-MAD began 18 scans and 40 guesses with the bonds half made, and refined the lowest, which it also tried at 24 other places. Another learned potential climbed from 32 copies of the lowest tops. DFT tried 2 of the lowest paths, and a lower one may exist. Moves between sites and conformers are taken to be faster than the step. One calculator jumped between all these structures, which is the likely cause of any warning on its trajectory's energy.", "known_errors": ["Against 15 barriers of small molecules on Ru, Rh, Ir and NiAl, derived from measurements (three are those of functionals that match molecular beams, one of them RPBE), the mean absolute error was 0.41 eV (46% of the mean size) in rev-vdW-DF2, 0.50 (55%) in r²SCAN+rVV10, 0.35 (39%) in optB88-vdW and 0.16 (18%) in RPBE. On average rev-vdW-DF2 put the 7 from the gas 0.56 eV (77%) too low, the 5 splittings on the surface 0.29 eV (31%) too low and the 3 recombinations 0.28 eV (22%) too high. In rev-vdW-DF2, 29 differences between them of over 0.2 eV (0.87 on average) were 58% off, and 86% had the right sign. So rev-vdW-DF2 missed our pass mark (0.2 eV and 25%, with differences under 50% off and 85% right in sign). RPBE met it. Trends between faces are barely tested. No measured case had a halogen, a precursor or a large ligand, or was on Mo or a silicide.", "A random 162 steps were searched again on PET-MAD alone, about three times as hard and from another seed. In rev-vdW-DF2 its top was over 0.1 eV lower (about 14% of a typical barrier) in 24, and that much higher in 11. Only 10 of the lower ones were converged saddles that lead to the products, and those were at most 0.5 eV lower.", "As a test of the program alone, VASP made r²SCAN+rVV10 single points on the same structures for 1099 steps of smaller fragments without spin. Its barriers differed from our DFT code's by a mean 0.004 eV (0.6% of their mean size), and by at most 0.03."], "outcome": "The top is a saddle that was converged on DFT's forces, with a negative curvature along its mode. DFT relaxations from its two sides gave the structures before and after it. Those could stop at 0.05 eV/Å, so either may be a shelf and no true minimum.", "top_above_the_reactants_eV": {"rev-vdW-DF2": 1.3, "r²SCAN+rVV10": 1.28, "optB88-vdW": 1.35, "RPBE": 1.35, "range": "0.07 eV, 5% of their mean size (0.07 eV without RPBE)"}, "reaction_energy_eV": {"rev-vdW-DF2": 0.51, "r²SCAN+rVV10": 0.42, "optB88-vdW": 0.53, "RPBE": 0.57, "range": "0.15 eV, 30% of their mean size (0.11 eV without RPBE)", "signs": "agree"}, "rates": {"about": "By transition-state theory, at kT/h over the highest in free energy of the top and the two sides, with no tunnelling, diffusion or count of equivalent paths. Where two fragments meet, a constant is per site, and is to be multiplied by both coverages. The adsorbate's atoms vibrate harmonically on a rigid slab, with imaginary modes and those under 50 cm⁻¹ raised to that, which understates the entropy of what is loosely bound.", "°C": [200, 300, 400], "forward": {"rev-vdW-DF2_zero_point_change_to_the_top_eV": -0.17, "rev-vdW-DF2_prefactor_over_the_top_at_300_°C_per_s": "1.1e+13", "log10_rate_constant_per_s": {"rev-vdW-DF2": [1.0, 3.1, 4.7], "r²SCAN+rVV10": [1.2, 3.3, 4.8], "optB88-vdW": [0.4, 2.6, 4.2], "RPBE": [0.4, 2.7, 4.3], "range": [0.8, 0.7, 0.6], "range_without_RPBE": [0.8, 0.7, 0.6]}}, "backward": {"rev-vdW-DF2_zero_point_change_to_the_top_eV": -0.07, "rev-vdW-DF2_prefactor_over_the_top_at_300_°C_per_s": "1.5e+13", "log10_rate_constant_per_s": {"rev-vdW-DF2": [5.5, 6.9, 7.9], "r²SCAN+rVV10": [4.7, 6.3, 7.4], "optB88-vdW": [5.1, 6.6, 7.6], "RPBE": [5.6, 7.0, 7.9], "range": [0.9, 0.7, 0.5], "range_without_RPBE": [0.8, 0.6, 0.5]}}}, "in_rev-vdW-DF2": {"apart": {"CHC*": "C to 3 Ni (×2)", "C2*": "C to 3 Ni (×2)", "H*": "H to 3 Ni"}, "along_the_path": {"before": {"eV_against_the_top_on_the_structures_mesh": -1.3, "parting_C2–H3_Å": 1.1, "bonded": "C to 3 Ni (×2)"}, "top": {"eV_against_the_top_on_the_structures_mesh": 0.0, "parting_C2–H3_Å": 1.46, "bonded": "C to 3 Ni (×2); H to 1 Ni"}, "after": {"eV_against_the_top_on_the_structures_mesh": -0.71, "parting_C2–H3_Å": 2.73, "bonded": "C to 3 Ni (×2); H to 3 Ni"}}, "at_the_top": {"bonds_to_the_slab_Å": {"C1–Ni(s)": [1.84, 1.97, 1.98], "C2–Ni(s)": [1.88, 1.98, 2.07], "H3–Ni(s)": [1.68]}, "own_bonds_Å": {"C1–C2": 1.34}, "bader_charge_e": -0.84, "bader_charges_e": {"C1": -0.41, "C2": -0.43, "H3": 0.01}, "work_function_eV": {"clean": 5.33, "with_it": 5.45}, "d_band_centre_of_the_bonded_atoms_when_clean_eV": -1.46, "moment_of_the_cell_μB": {"clean": 41.45, "with_it": 40.25}, "largest_move_of_a_slab_atom_Å": 0.19, "wavenumbers_cm-1": "881i 319 334 357 395 448 579 1198 1385", "structure_Å": "C1 0.00 0.00 1.26; C2 -0.05 -1.34 1.33; H3 1.16 -2.14 1.16; Ni(s) -1.35 -0.66 0.00; Ni(s) 1.36 -0.64 -0.02; Ni(s) 0.00 1.49 0.17; Ni(s) -0.02 -2.83 0.18"}}, "run_times": ["a search for a fragment's poses with the learned potential PET-MAD (67 atoms): 88 s on 16 vCPUs (Intel Xeon).", "a search for a step's saddles with the learned potential PET-MAD (67 atoms): 286 s on 16 vCPUs (AMD EPYC).", "rev-vdW-DF2 search for a saddle and its ends in our DFT code, with the learned potential PET-MAD choosing the steps (67 atoms): 695 s on 16 vCPUs (AMD EPYC).", "rev-vdW-DF2 relaxation of a slab in our DFT code (64 atoms): 78 s on 16 vCPUs (AMD EPYC).", "rev-vdW-DF2 single point on a slab in our DFT code, with a search for lower electronic states, 3 runs (64 to 67 atoms): 145 to 213 s each on 16 vCPUs (AMD EPYC, Intel Xeon).", "r²SCAN+rVV10 single point on a slab in our DFT code, with a search for lower electronic states, 2 runs (64 to 67 atoms): 550 to 680 s each on 16 vCPUs (Intel Xeon).", "optB88-vdW single point on a slab in our DFT code, with a search for lower electronic states, 2 runs (64 to 67 atoms): 158 to 217 s each on 16 vCPUs (AMD EPYC, Intel Xeon).", "RPBE single point on a slab in our DFT code, with a search for lower electronic states, 2 runs (64 to 67 atoms): 104 to 316 s each on 16 vCPUs (AMD EPYC, Intel Xeon).", "searches for saddles and their ends with a learned potential, and not DFT (67 atoms): 12 s on one shared H100.", "rev-vdW-DF2 force constants of an adsorbate by finite differences in our DFT code (67 atoms): 321 s on 16 vCPUs (AMD EPYC)."]}